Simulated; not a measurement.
{"formula": "Ag2NiF5", "space_group": "Pbam", "property": "magnetocrystalline anisotropy and orbital moments", "method": {"name": "r²SCAN with spin–orbit coupling, by second variation with a local stand-in for r²SCAN's exchange–correlation kernel in the spins' response", "program": "dft", "known_error": "On 20 ferromagnetic metals in our tests, given their measured structures and orders, it had the measured easy direction for 15 and the anisotropy constant within a factor of two for 10, but another order can reverse its sign."}, "notes": ["The finest k-mesh has 1,600 points, with 113 empty bands and a smearing of 0.1 eV.", "An element's sites are numbered as they come in the structure.", "The remaining notes are on the crystal's structure and ground state.", "r²SCAN+U can choose the wrong magnetic order, or give one to a crystal that really has none."], "caution": "The crystal's structure or ground state is in some doubt; see the notes after the results.", "structure": {"cell": {"a": 6.487, "b": 9.491, "c": 3.138}, "sites": [["Ag", "4g", -0.0141, 0.3265, 0], ["Ni", "2b", 0, 0, 0.5], ["F", "2d", 0, 0.5, 0.5], ["F", "4g", 0.1572, 0.9193, 0], ["F", "4h", 0.1558, 0.1828, 0.5]], "relaxed_in": "r²SCAN+U (U = 2.4 eV on Ni)", "starting_structure": "a calculated one from the Alexandria database"}, "values": {"anisotropy_constant_MJ_per_m3": null}, "ground_state": {"method": "r²SCAN+U", "program": "dft", "energy_above_hull_meV_per_atom": 36, "magnetic_order": "ferromagnetic"}, "notes_on_the_results": {"notes": ["None of the figures below is given as a value, since it is an oxide or a halide that comes out as a metal, which is often false and then spoils the anisotropy.", "Spin–orbit coupling is added to the collinear state by second variation. In r²SCAN the spin moments within atomic spheres are Ag 0.28, Ni 1.80, F1 0.17, F2 0.09, F3 0.11 μB. This calculation leaves out the U, so its moments and gap differ from the ground state's. The net spin moment gives μ₀M = 0.36 T.", "The easiest direction comes out as b. Spins along c cost 0.148 meV per magnetic atom more, and along a, the hardest, 0.981. The barrier between the first two is K = 0.246 MJ/m³, to within about 0.073 from the k-points and their smearing.", "Orbital moments within atomic spheres, in second variation, with the spins along b and then along c, and positive where parallel to the atom's spin: Ag 0.065 and 0.066; Ni 0.091 and 0.090; F1 −0.006 and −0.005; F3 −0.003 and −0.002 μB.", "The remaining notes are on the crystal's structure and ground state.", "The crystal comes out as a metal with its U, which suits insulators: a U favours moments, and an order of charges or orbitals that would open a gap can be missed."]}, "run_times": {"this_property": ["r²SCAN single point with force-theorem magnetic anisotropy, 2 runs (16 atoms, 200 k-points, spin-polarised): 57 s and 1.9 min (1,600-point k-mesh for the non-self-consistent bands) on 16 vCPUs (AMD EPYC).", "pymatgen, Ewald sums of magnetic dipoles: 1 s on 4 vCPUs (AMD EPYC).", "Together these used 46 vCPU-minutes."]}}